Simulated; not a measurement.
{"formula": "IrSb3", "space_group": "Im-3", "property": "refractive index and optical absorption", "method": {"name": "r²SCAN by independent particles, moved to HSE06's gap, without excitons, local fields, phonons or spin–orbit coupling", "program": "dft", "known_error": "In our tests on 54 crystals with direct gaps over 1.2 eV, it missed the refractive index measured below the gap by 3% on average, while Abbe numbers were about a quarter too high, and absorption near the edge was often only half the measured."}, "notes": ["The onsets share the error of HSE06's gap. In our tests on nine compounds of Pd, Pt or Ir without moments, none an oxide, fluoride or chloride, HSE06 missed the measured gap by 0.3 eV on average, either way."], "caution": "Some of these results are doubtful; see the notes after them.", "structure": {"cell": {"a": 9.327}, "sites": [["Ir", "8c", 0.25, 0.25, 0.25], ["Sb", "24g", 0, 0.1534, 0.3397]], "relaxed_in": "r²SCAN", "starting_structure": "a measured one from the Crystallography Open Database"}, "values": {"refractive_index_at_long_wavelengths": 4.19, "electronic_permittivity": 17.5, "refractive_index_at_589_nm": 5.36, "abbe_number": null, "onset_of_direct_absorption_at_1_per_μm_eV": 0.78, "onset_above_band_gap_eV": 0.1, "onset_of_direct_absorption_at_10_per_μm_eV": 1.92, "direct_absorption_at_589_nm_per_μm": 18, "efficiency_of_an_ideal_solar_cell_0.5_μm_thick_by_direct_absorption_percent": 20.0}, "ground_state": {"method": "r²SCAN", "program": "dft", "energy_above_hull_meV_per_atom": 0, "magnetic_order": "none"}, "notes_on_the_results": {"notes": ["Every transition is moved up by 0.32 eV, which makes the least direct gap 0.68 eV, as in HSE06. That is also its band gap.", "The transition across r²SCAN's least direct gap, at Γ, is allowed: its Kane energy 2|p|²/m is 6.37 eV, as a mean over polarisations. That is summed over the 3 transitions within about 0.03 eV of the lowest.", "Up to 8 eV, the mean ε₂, smoothed, has a peak of 28 at 3.0 eV.", "Light of 589 nm lies above the direct gap, so the index there is the real part of a complex one, which we haven't tested and which can change fast with the wavelength. The index rises by 0.2171 from 656 to 486 nm, for an Abbe number of 20.0, which doesn't count, since the crystal absorbs at or near those wavelengths.", "Sunlight (AM1.5G) offers 61.1 mA/cm² above the band gap of 0.68 eV, of which a film 500 nm thick on a mirror, with no reflection at its front, absorbs 54.2. With only the radiative loss of a perfect absorber with that gap, a film's efficiency would be 20.0%.", "The remaining notes are on the crystal's structure and ground state.", "In r²SCAN, a gap as narrow as this crystal's is often half the real one, or less."]}, "run_times": {"this_property": ["HSE06 single point with band energies (16 atoms, 32 k-points, bands at 1 k-point): 48 s on 16 vCPUs (AMD EPYC).", "r²SCAN single point with independent-particle optics, 2 runs (16 atoms, 5×5×5 k-mesh): 14 s (1 k-point for the optics, 41 empty bands) and 4.7 min (94 empty bands) on 4 vCPUs (AMD EPYC).", "Together these used 32 vCPU-minutes."]}}